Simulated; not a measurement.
{"formula": "ZnSn2Se4", "space_group": "C2", "property": "relaxed structure and formation energy", "method": {"name": "r²SCAN+rVV10", "program": "dft"}, "notes": ["A learned potential took the relaxation's first steps, and DFT finished it. No distortion of lower symmetry was looked for, except any that an order of spins or orbitals brings, so the crystal may be unstable against one.", "The values with spin–orbit coupling rest on a further run, with no atom moved. All the others leave it out.", "The hull is built from a list of measured and predicted phases of these elements, in the same method. Most of those were relaxed by a learned potential and then loosely by DFT, which in a few left the potential's cell as it was.", "A label such as Sn1 counts that element's sites, in the structure's order.", "The formation energy is relative to hcp Zn, grey Sn and trigonal Se.", "Our list of phases has no other structure of this formula, so none was compared."], "caution": "Some of these results are doubtful; see the notes after them.", "structure": {"cell": {"a": 8.092, "b": 9.977, "c": 6.256, "beta": 127.75}, "sites": [["Zn", "2a", 0, 0, 0], ["Sn", "2b", 0, 0.2877, 0.5], ["Sn", "2b", 0, 0.749, 0.5], ["Se", "4c", 0.2312, 0.8726, 0.9487], ["Se", "4c", 0.2304, 0.0944, 0.4684]], "relaxed_in": "r²SCAN+rVV10", "before_relaxation": {"source": "a calculated one from the Alexandria database", "space_group": "C2", "cell": {"a": 8.276, "b": 10.345, "c": 6.328, "beta": 128.32}, "sites": [["Zn", "2a", 0, 0, 0], ["Sn", "2b", 0, 0.2844, 0.5], ["Sn", "2b", 0, 0.7496, 0.5], ["Se", "4c", 0.228, 0.8771, 0.9447], ["Se", "4c", 0.2336, 0.0973, 0.4681]]}}, "values": {"formation_energy_eV_per_atom": -0.451, "energy_above_hull_meV_per_atom": 112, "cohesive_energy_eV_per_atom": 3.23, "band_gap_eV": 0.26, "gap_is_direct": false, "least_direct_gap_eV": 0.94, "density_g_per_cm3": 5.14, "volume_Å3_per_atom": 28.53, "magnetic_order": "none", "formation_energy_with_spin_orbit_eV_per_atom": -0.447, "band_gap_with_spin_orbit_eV": 0.24, "least_direct_gap_with_spin_orbit_eV": 0.86, "dimensions_of_bonding": 3, "is_polar": true, "nearest_neighbours_Å": {"Zn–Se": 2.44, "Sn–Se": 2.54}, "neighbours": {"Zn": "4 Se (2 at 2.44 and 2 at 2.50 Å) [ZnSe₄, with angles of 97, 106, 117 and 136°]", "Sn1": "4 Se (2 at 2.77 and 2 at 2.86 Å) [SnSe₄, with angles of 92, 100, 104 and 146°]", "Sn2": "4 Se (2 at 2.54 and 2 at 2.58 Å) [SnSe₄ tetrahedron, angles 101 to 122°]", "Se1": "1 Zn at 2.44 Å and 2 Sn at 2.54 and 2.86 Å", "Se2": "1 Zn at 2.50 Å and 2 Sn at 2.58 and 2.77 Å"}, "shortest_distances_of_other_pairs_Å": {"Zn–Sn": 3.89}, "lowest_mixture_of_other_formulas": [{"formula": "SnSe2", "space_group": "P-3m1", "share_of_atoms": 0.429, "formation_energy_eV_per_atom": -0.443, "structure_is_from": "the Materials Project"}, {"formula": "SnSe", "space_group": "Pnma", "share_of_atoms": 0.286, "formation_energy_eV_per_atom": -0.478, "structure_is_from": "the Materials Project"}, {"formula": "ZnSe", "space_group": "F-43m", "share_of_atoms": 0.286, "formation_energy_eV_per_atom": -0.828, "structure_is_from": "the Materials Project"}], "energy_above_that_mixture_meV_per_atom": 112}, "notes_on_the_results": {"notes": ["With a gap as narrow as this crystal's, r²SCAN+rVV10 can put the wrong valley lowest, as it does in Ge.", "Through its 4 Se, Zn shares corners with 8 Sn. Through its 4 Se, each Sn shares corners with 4 Zn and 4 Sn (Sn–Se–Sn 99 to 134°).", "No moments survive from a start with parallel spins.", "The band gap is indirect, from a point near k = (0, 1, 0.22) to the zone-boundary point k = (1, 0, −0.5). The least direct gap lies at a point near k = (0, 1, 0.25). Here k is in the reciprocal axes of the conventional cell.", "In r²SCAN+rVV10, a gap as narrow as this crystal's is often half the real one, or less."], "on_the_method": {"known_error": "On compounds with a large volume per atom in our tests, it missed measured formation enthalpies by 0.06 eV per atom and volumes by 1.7% on average. Its competing phases and elements may have used any of our builds. Put on one zero, their energies agreed within 0.13 meV per atom in nine of ten, but about one magnetic run in fifty ended in another state."}}, "run_times": {"relaxation_and_ground_state": ["The learned potential PET-MAD, first guess at the structure, which DFT may not use (7 atoms): 11 s on 4 vCPUs (AMD EPYC).", "r²SCAN+rVV10 single point, 3 runs (7 atoms): from 9 s (60 k-points) to 20 s (192 k-points) on 4 vCPUs (AMD EPYC), summing to 48 s.", "r²SCAN+rVV10 relaxation (7 atoms, 90 k-points, 7 steps): 14 s on 16 vCPUs (AMD EPYC).", "r²SCAN+rVV10 single point with band energies (7 atoms, 5×5×5 k-mesh, bands at 204 k-points): 13 s on 16 vCPUs (AMD EPYC).", "r²SCAN+rVV10 single point with band energies, 2 runs (7 atoms, 5×5×5 k-mesh): 18 s (bands at 38 k-points) and 23 s (bands at 55 k-points) on 4 vCPUs (AMD EPYC).", "r²SCAN+rVV10+SOC single point with band energies (7 atoms, 60 k-points, bands at 14 k-points): 13 s on 16 vCPUs (AMD EPYC).", "Together these used 17 vCPU-minutes."]}}